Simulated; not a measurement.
{"formula": "Ba4Sn3O10", "space_group": "Cmce", "property": "spin–orbit splittings at the band edges", "method": {"name": "r²SCAN with spin–orbit coupling", "program": "dft", "known_error": "In our tests on 11 semiconductors with no atom heavier than tellurium, r²SCAN's split-off energies were typically 5% under the measured ones (in Carrier and Wei, arXiv:cond-mat/0403409), while its gaps are usually too narrow, and its spin splittings have had only one test against measurement (Sakano et al., arXiv:1205.3005)."}, "notes": ["The bands, and so the gap, were made self-consistent with spin–orbit coupling, with no atom moved.", "The crystal has an inversion, which with time reversal keeps every level twofold, so no band's spins are split.", "Coordinates of k are in the reciprocal axes of the conventional cell.", "The remaining notes are on the crystal's structure and ground state.", "The gap in r²SCAN is typically 20 to 30% too narrow, by our tests."], "caution": "The crystal's structure or ground state is in some doubt; see the notes after the results.", "values": {"r²SCAN_gap_without_the_coupling_eV": 3.7, "r²SCAN_gap_with_the_coupling_eV": 3.71, "valence_top_at": "near k = (0.5, 0, 0)", "conduction_bottom_at": "Γ", "valence_spin_splitting_meV": 0, "valence_spin_splitting_coefficient_α_eV_Å": 0, "conduction_spin_splitting_meV": 0, "conduction_spin_splitting_coefficient_α_eV_Å": 0}, "structure": {"cell": {"a": 5.983, "b": 13.424, "c": 13.841}, "sites": [["Ba", "8f", 0, 0.032, 0.3573], ["Ba", "8f", 0, 0.2357, 0.114], ["Sn", "4a", 0, 0, 0], ["Sn", "8f", 0, 0.1353, 0.8452], ["O", "8e", 0.25, 0.3858, 0.25], ["O", "8f", 0, 0.0315, 0.1456], ["O", "8f", 0, 0.2181, 0.3362], ["O", "16g", 0.2271, 0.1116, 0.9622]], "relaxed_in": "r²SCAN", "starting_structure": "a calculated one from the Materials Project"}, "ground_state": {"method": "r²SCAN", "program": "dft", "energy_above_hull_meV_per_atom": 80, "magnetic_order": "none"}, "notes_on_the_results": {"notes": ["Without the coupling, neither edge is a threefold level that lies clear of the other bands, so no split-off energy is given.", "The remaining notes are on the crystal's structure and ground state.", "The crystal lies 80 meV per atom above another structure of this formula, one from the Materials Project in space group I4/mmm."]}, "run_times": {"this_property": ["r²SCAN+SOC single point with band energies (34 atoms, 16 k-points, with a search for the band edges over many further k-points): 40 s on 16 vCPUs (AMD EPYC)."]}}